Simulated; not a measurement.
{"formula": "Zn2SiS4", "space_group": "I-42m", "property": "band gap", "method": {"name": "HSE06, without phonons or spin–orbit coupling, but for the values that name the coupling", "program": "dft"}, "notes": ["Coordinates of k are in the reciprocal axes of the conventional cell."], "structure": {"cell": {"a": 5.47, "c": 9.676}, "sites": [["Zn", "4d", 0, 0.5, 0.25], ["Si", "2a", 0, 0, 0], ["S", "8i", 0.2352, 0.2352, 0.1146]], "relaxed_in": "r²SCAN", "starting_structure": "a calculated one, made by putting other elements into a structure from the Materials Project or the Crystallography Open Database and relaxing it with the learned potential PET-OMat"}, "values": {"band_gap_eV": 4.11, "gap_type": "indirect", "valence_top_at": "zone-boundary point k = (0.5, 0.5, 0)", "conduction_bottom_at": "Γ", "least_direct_gap_eV": 4.38, "least_direct_gap_at": "Γ", "band_gap_with_spin_orbit_eV": 4.11}, "ground_state": {"method": "r²SCAN", "program": "dft", "energy_above_hull_meV_per_atom": 5, "band_gap_eV": 3.43, "magnetic_order": "none"}, "notes_on_the_results": {"notes": ["Spin–orbit coupling doesn't change the gap in r²SCAN on this structure, and so is taken not to change HSE06's."], "on_the_method": {"known_error": "In our tests on crystals other than halides to which it gave 4 to 6 eV, HSE06 missed 14 measured band gaps by 0.4 eV on average, nearly always too narrow, and 28 edges of absorption by as much, either way."}}, "run_times": {"this_property": ["HSE06 single point with band energies (7 atoms, 32 k-points, bands at 4 k-points): 9 s on 16 vCPUs (AMD EPYC).", "r²SCAN+SOC single point with band energies (7 atoms, 75 k-points, with a search for the band edges over many further k-points): 10 s on 16 vCPUs (AMD EPYC).", "Together these used 5.1 vCPU-minutes.", "Of these, the runs added for a study of the band edges with spin–orbit coupling (methods run: r²SCAN+SOC) used 2.7 vCPU-minutes.", "A calculation may also rest on runs that weren't added for it."]}}